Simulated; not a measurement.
{"formula": "K3FeF6", "space_group": "Fm-3m", "property": "lattice thermal conductivity", "of": {"temperature_K": 300}, "method": {"name": "harmonic phonons by finite displacements in r²SCAN+U", "program": "Our DFT code for the forces and phonopy 4.13 for the interpolation, with our own scripts for the force constants and sums", "known_error": "In our tests of r²SCAN, 11 of 136 crystals with a measured structure had an imaginary mode, and in 7 crystals whose lowest mode was at 20i to 73i cm⁻¹, VASP's lay within 9 cm⁻¹ of it."}, "notes": ["Its magnetic state has less symmetry than its space group, as has any distortion that comes with it, which can split modes, and where it makes two kinds of one named point, the softer is listed.", "The remaining notes are on the crystal's structure and ground state.", "In our tests on five chlorides and bromides, the gap in r²SCAN with a U was up to 1.5 eV too narrow. We have tested no fluoride, whose gap may be several eV too narrow.", "r²SCAN+U can choose the wrong magnetic order, or give one to a crystal that really has none."], "caution": "Some of these results are doubtful; see the notes after them.", "values": {"conductivity_W_per_m_K": null}, "structure": {"cell": {"a": 8.787}, "sites": [["K", "4a", 0, 0, 0], ["K", "8c", 0.25, 0.25, 0.25], ["Fe", "4b", 0.5, 0.5, 0.5], ["F", "24e", 0.28, 0, 0]], "relaxed_in": "r²SCAN+U (U = 2.5 eV on Fe)", "starting_structure": "a calculated one from the Materials Cloud three-dimensional crystals database, as copied in the data set Massive Atomic Diversity"}, "ground_state": {"method": "r²SCAN+U", "program": "our DFT code", "energy_above_hull_meV_per_atom": 34, "magnetic_order": "antiferromagnetic", "kind_of_order_is_decided_in_this_method": false}, "notes_on_the_results": {"notes": ["No conductivity was calculated, since the Boltzmann equation needs every phonon to be real.", "There are imaginary modes at 4 of the 4 wavevectors that were calculated. The lowest calculated mode is 97i cm⁻¹ at Γ. It has 100% of its kinetic energy on F. F moves furthest. So the crystal would distort at 0 K, unless zero-point motion prevents it. Heat can make such a structure stable, which harmonic phonons can't show.", "The remaining notes are on the crystal's structure and ground state.", "The crystal lies 34 meV per atom above another structure of this formula, one built by analogy with a form of Na₃FeF₆, in space group P2_1/c.", "The magnetic order is undecided, since the lowest states are too close to rank with confidence.", "The gap depends on the order: in r²SCAN+U and on the same k-points, another state, with a net moment of 5.0 μB per formula unit, has a gap that is 0.13 eV narrower."]}, "run_times": {"this_property": ["Our DFT code, r²SCAN+U single point (20 atoms, 32 k-points, spin-polarised): 25 s on 4 vCPUs (AMD EPYC).", "Our DFT code, r²SCAN+U single point, 35 runs (spin-polarised): from 9 s (20 atoms, 32 k-points) to 21 s (40 atoms, 16 k-points) on 16 vCPUs (AMD EPYC), summing to 8.8 min.", "Our DFT code, PBEsol+U single point, 2 runs (20 atoms, spin-polarised): 9 s (32 k-points) and 17 s (108 k-points) on 4 vCPUs (AMD EPYC).", "Our DFT code, PBEsol+U relaxation (20 atoms, 32 k-points, spin-polarised, 5 steps): 9 s on 16 vCPUs (AMD EPYC).", "Our DFT code, PBEsol+U single point with band energies, 2 runs (20 atoms, 108 k-points, spin-polarised): 15 s (bands at 34 k-points) and 16 s (bands at 40 k-points) on 16 vCPUs (AMD EPYC).", "Our DFT code, PBEsol+U DFPT permittivity and Born charges with their ground state (20 atoms, 32 k-points, further k-points of its own for the field's response, spin-polarised): 18 s on 16 vCPUs (AMD EPYC).", "phonopy, phonon spectrum and thermal properties from given force constants (10 atoms): 5 s on 4 vCPUs (AMD EPYC).", "phonopy, phonon density of states from given force constants (10 atoms): 4 s on 4 vCPUs (AMD EPYC).", "Together these used 2.7 vCPU-hours."]}}